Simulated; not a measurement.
{"formula": "C16H22O14P4Pr2", "space_group": "P-1", "property": "Bader charges", "method": {"name": "r²SCAN+rVV10, with Bader's analysis of the density", "program": "our DFT code", "known_error": "In our tests on ten compounds of lanthanides with 4f in the core, our DFT code's charge on the lanthanide was 0.03 to 0.08 e higher than VASP's, and no other element's differed by more."}, "notes": ["Sites are numbered by element in the order of the structure's list, and are given only where an element's atoms differ by 0.05 e or more.", "A Bader charge is not an oxidation state: in a salt it's usually smaller, and in an alloy it also counts how the atoms share the space.", "Our own script averages the atoms' charges, and gives any maximum of the density on a bond between two like atoms of a non-metal or metalloid to those atoms.", "The remaining notes are on the crystal's structure and ground state.", "Pr is calculated as trivalent, with its 4f electrons held in the core, so their moment and levels are left out. Its PAW file is pslibrary's, regenerated with an added f projector that was set by agreement with VASP.", "Pr's filled 4f level can really lie above the anions' bands, and narrow the gap greatly.", "The gap in r²SCAN+rVV10 is usually too narrow, unless a real 4f level lies inside it."], "structure": {"cell": {"a": 5.63, "b": 9.496, "c": 11.559, "alpha": 73.36, "beta": 80.06, "gamma": 77.74}, "sites": [["Pr", "2i", 0.1531, 0.1808, 0.4865], ["H", "2i", 0.1021, 0.6845, 0.1999], ["H", "2i", 0.1613, 0.7194, 0.8542], ["H", "2i", 0.1947, 0.2326, 0.838], ["H", "2i", 0.2165, 0.0363, 0.1557], ["H", "2i", 0.3338, 0.4735, 0.1227], ["H", "2i", 0.3307, 0.6943, 0.3663], ["H", "2i", 0.3502, 0.858, 0.3613], ["H", "2i", 0.3941, 0.338, 0.9625], ["H", "2i", 0.4316, 0.8862, 0.016], ["H", "2i", 0.439, 0.7611, 0.8718], ["H", "2i", 0.4783, 0.5679, 0.6705], ["C", "2i", 0.0331, 0.4209, 0.9109], ["C", "2i", 0.0705, 0.3394, 0.8145], ["C", "2i", 0.12, 0.0213, 0.0876], ["C", "2i", 0.1254, 0.9137, 0.9192], ["C", "2i", 0.1875, 0.485, 0.0687], ["C", "2i", 0.22, 0.408, 0.9801], ["C", "2i", 0.2415, 0.9366, 0.0081], ["C", "2i", 0.2595, 0.812, 0.8418], ["P", "2i", 0.1934, 0.4457, 0.6695], ["P", "2i", 0.3251, 0.874, 0.6784], ["O", "2i", 0.041, 0.5993, 0.6394], ["O", "2i", 0.0861, 0.9241, 0.6183], ["O", "2i", 0.2225, 0.3522, 0.5809], ["O", "2i", 0.234, 0.7905, 0.3731], ["O", "2i", 0.4673, 0.0054, 0.6325], ["O", "2i", 0.4612, 0.4602, 0.687], ["O", "2i", 0.4896, 0.7384, 0.6435]], "relaxed_in": "r²SCAN+rVV10", "starting_structure": "a measured one from the Crystallography Open Database"}, "values": {"mean_charges_e": {"Pr": 2.37, "H": 0.22, "C": -0.19, "P": 3.65, "O": -1.5}, "charges_of_unlike_sites_e": {"H1": 0.07, "H2": 0.08, "H3": 0.05, "H4": 0.06, "H5": 0.06, "H6": 0.64, "H7": 0.64, "H8": 0.03, "H9": 0.04, "H10": 0.05, "H11": 0.67, "C1": -0.01, "C2": -0.67, "C3": -0.04, "C4": -0.01, "C5": -0.05, "C6": -0.05, "C7": -0.05, "C8": -0.67, "O1": -1.55, "O2": -1.56, "O3": -1.55, "O4": -1.27, "O5": -1.57, "O6": -1.48, "O7": -1.54}, "mean_basin_volumes_Å3": {"Pr": 17.1, "H": 5.0, "C": 10.5, "P": 3.5, "O": 17.3}}, "ground_state": {"method": "r²SCAN+rVV10", "program": "our DFT code", "energy_above_hull_meV_per_atom": 95, "magnetic_order_without_4f_moments": "none"}, "run_times": {"this_property": ["Our DFT code, r²SCAN+rVV10 single point with Bader charges (58 atoms, 80 k-points): 56 s on 16 vCPUs (AMD EPYC)."]}}